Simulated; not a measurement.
{"formula": "Gd2O2S", "space_group": "P-3m1", "property": "electronic permittivity and Born charges", "method": {"name": "HSE06 perturbation theory, with the ions held, on the structure from r²SCAN, in its magnetic order and averaged over that order's domains", "program": "dft", "known_error": "In our tests of HSE06 on 15 magnetic insulators, beside four in which it gave no value or didn't finish, the electronic permittivity was typically 6% from the measured one, and no crystal's mean error was much over 10%, except in two compounds of Eu, whose values were 20 and 51% too high."}, "notes": ["The indices and the reflectance, at normal incidence, hold well below the gap and above the vibrations, and the polarisability is by Clausius and Mossotti's relation. A single permittivity is a mean over directions, and the single index and the reflectance follow from the mean electronic permittivity. The principal indices are listed lowest first, and the birefringence is their spread.", "Tensors have x along a and y in the plane of a and b, and a Born tensor is that of the atom at its site's listed position, with a row for each direction of the field.", "The structure's stability wasn't tested in HSE06.", "The remaining notes are on the crystal's structure and ground state.", "The gap in r²SCAN is typically 20 to 30% too narrow, by our tests.", "r²SCAN can choose the wrong magnetic order, or give one to a crystal that really has none."], "caution": "Some of these results are doubtful; see the notes after them.", "structure": {"cell": {"a": 3.854, "c": 6.67}, "sites": [["Gd", "2d", "1/3", "2/3", 0.2816], ["O", "2d", "1/3", "2/3", 0.6288], ["S", "1a", 0, 0, 0]], "relaxed_in": "r²SCAN", "starting_structure": "a measured one from the Crystallography Open Database"}, "values": {"electronic_permittivity": 4.71, "refractive_index": 2.17, "principal_refractive_indices": [2.168, 2.171, 2.171], "birefringence": 0.002, "reflectance_below_the_gap": 0.136, "electronic_polarisability_Å3_per_formula_unit": 11.3, "electronic_permittivity_tensor": [[4.71, 0, 0], [0, 4.71, 0], [0, 0, 4.7]], "born_charges_e": [{"site": "Gd", "mean": 3.84, "tensor": [[3.8, 0, 0], [0, 3.8, 0], [0, 0, 3.94]]}, {"site": "O", "mean": -2.72, "tensor": [[-2.69, 0, 0], [0, -2.69, 0], [0, 0, -2.77]]}, {"site": "S", "mean": -2.26, "tensor": [[-2.22, 0, 0], [0, -2.22, 0], [0, 0, -2.34]]}]}, "measured": ["Measured: refractive index 2.2."], "ground_state": {"method": "r²SCAN", "program": "dft", "energy_above_hull_meV_per_atom": 0, "magnetic_order": "antiferromagnetic"}, "notes_on_the_results": {"notes": ["Those differ slightly, which adds to the error of any difference between the runs, and can by itself fail a check.", "The field's k-mesh was a little too coarse. So HSE06's response is corrected by half of the change that PBEsol shows from that mesh to a converged one, since HSE06's electronic permittivity changed by about that share in our tests. Uncorrected, the mean electronic permittivity is 4.61."]}, "run_times": {"this_property": ["HSE06 single point (10 atoms, 16 k-points, spin-polarised): 21 s on 16 vCPUs (Intel Xeon).", "HSE06 DFPT permittivity and Born charges with their ground state (10 atoms, 16 k-points, spin-polarised): 12 min on 16 vCPUs (Intel Xeon).", "PBEsol single point, 2 runs (10 atoms, spin-polarised): 11 s (48 k-points) and 22 s (240 k-points) on 4 vCPUs.", "PBEsol single point with band energies (10 atoms, 240 k-points, bands at 104 k-points, spin-polarised): 14 s on 16 vCPUs (Intel Xeon).", "PBEsol single point with band energies (10 atoms, 240 k-points, bands at 10 k-points, spin-polarised): 24 s on 4 vCPUs (Intel Xeon).", "PBEsol DFPT permittivity and Born charges with their ground state (10 atoms, 16 k-points, spin-polarised): 90 s on 4 vCPUs (Intel Xeon).", "PBEsol DFPT permittivity and Born charges with their ground state (10 atoms, 80 k-points, further k-points of its own for the field's response, spin-polarised): 50 s on 16 vCPUs (Intel Xeon).", "Together these used 3.8 vCPU-hours."]}}